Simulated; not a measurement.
{"formula": "Mn(SO2)2(AsF6)2", "space_group": "Fdd2", "property": "Bader charges", "method": {"name": "r²SCAN+U (U = 1.7 eV on Mn), with Bader's analysis of the density", "program": "our DFT code", "known_error": "In our tests on over 100 crystals, our DFT code's and VASP's mean charges of an element differed by 0.01 e in the median, and by about 0.3 e at most, in perchlorates, where our DFT code's match a calculation with all the electrons."}, "notes": ["Sites are numbered by element in the order of the structure's list, and are given only where an element's atoms differ by 0.05 e or more.", "A Bader charge is not an oxidation state: in a salt it's usually smaller, and in an alloy it also counts how the atoms share the space.", "Our own script averages the atoms' charges, and gives any maximum of the density on a bond between two like atoms of a non-metal or metalloid to those atoms.", "The remaining notes are on the crystal's structure and ground state.", "In our tests on five chlorides and bromides, the gap in r²SCAN with a U was up to 1.5 eV too narrow. We have tested no fluoride, whose gap may be several eV too narrow.", "r²SCAN+U can choose the wrong magnetic order, or give one to a crystal that really has none."], "structure": {"cell": {"a": 15.06, "b": 18.086, "c": 9.063}, "sites": [["Mn", "8a", 0, 0, 0.0061], ["As", "16b", 0.0893, 0.1927, 0.946], ["S", "16b", 0.0943, 0.1536, 0.4628], ["O", "16b", 0.0649, 0.1054, 0.3477], ["O", "16b", 0.0871, 0.4571, 0.6728], ["F", "16b", 0.0033, 0.2031, 0.0699], ["F", "16b", 0.0168, 0.1834, 0.802], ["F", "16b", 0.0708, 0.4278, 0.0846], ["F", "16b", 0.0838, 0.0951, 0.9812], ["F", "16b", 0.0854, 0.4486, 0.3491], ["F", "16b", 0.0964, 0.2873, 0.9234]], "relaxed_in": "r²SCAN+U (U = 1.7 eV on Mn)", "starting_structure": "a measured one from the Crystallography Open Database"}, "values": {"mean_charges_e": {"Mn": 1.71, "As": 3.27, "S": 2.54, "O": -1.24, "F": -0.7}, "charges_of_unlike_sites_e": {"O1": -1.2, "O2": -1.29, "F1": -0.68, "F2": -0.68, "F3": -0.67, "F4": -0.72, "F5": -0.73, "F6": -0.69}, "mean_basin_volumes_Å3": {"Mn": 10.3, "As": 5.1, "S": 14.8, "O": 18.0, "F": 15.2}}, "ground_state": {"method": "r²SCAN+U", "program": "our DFT code", "energy_above_hull_meV_per_atom": 27, "magnetic_order": "antiferromagnetic"}, "run_times": {"this_property": ["Our DFT code, r²SCAN+U single point with Bader charges (42 atoms, 60 k-points, spin-polarised): 2.2 min on 16 vCPUs (AMD EPYC)."]}}